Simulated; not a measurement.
{"formula": "ScMg4Pd5", "space_group": "P4/mmm", "property": "optical response and colour of a metal", "method": {"name": "r²SCAN", "program": "dft", "known_error": "In our tests on 21 metals, its reflectance near 633 nm missed the measured one by 4 percentage points in the median, but by 19 to 28 in copper, TiN and AuAl₂, and in an earlier test by 38 in VN."}, "notes": ["The spectrum is that of independent particles, without local fields or spin–orbit coupling. The free electrons' damping isn't calculated, but taken as 0.1 eV. The transitions between bands are smeared by 0.1 eV, and their lifetimes, which would smooth peaks and dips, are left out.", "A reflectance is a flat surface's at normal incidence, and the colour is that of its mirror reflection in daylight. They and ε are means over polarisations. The film is free-standing and has that mean ε, and the sunlight is AM1.5G. The sphere is far smaller than the wavelength, and a value for a range is a mean over photon energy.", "The lowest plasmon is taken as the first energy at which ε₁ rises through zero with an ε₂ under 2, or under 5 if that zero is sharp. The strongest peak of energy loss can lie far higher. Over 8 eV ε₁ often grazes zero, so the plasmon can be many eV wide, and another zero could have counted. Its energy hasn't been tested against measurement."], "values": {"unscreened_plasma_energy_of_free_electrons_eV": 5.85, "least_unscreened_plasma_energy_over_polarisations_eV": 5.12, "polarisation_of_plasmon_and_onset": "across c", "lowest_plasmon_eV": 13.09, "interband_onset_eV": null, "reflectance_percent": {"450 nm": 50, "550 nm": 61, "633 nm": 66, "650 nm": 66}, "permittivity_at_633_nm": {"ε1": -9.3, "ε2": 11}, "interband_ε2": {"0.5 eV": 63, "0.75 eV": 28, "1 eV": 17, "1.25 eV": 13, "1.5 eV": 11, "2 eV": 10, "3 eV": 7.7, "5 eV": 6.1}, "plasmonic_quality_−ε1/ε2_at_633_nm": 0.83, "colour_CIELAB": {"L*": 82, "a*": 1, "b*": 10, "C*": 10}, "sunlight_absorbed_by_an_opaque_piece_percent": 29, "daylight_through_a_10_nm_film_percent": 39, "width_of_hyperbolic_range_eV": 0.0, "absorption_of_a_small_sphere_in_water_um2_per_um3": {"400 to 700 nm": 29, "700 to 1350 nm": 4.6}, "mean_interband_ε2_from_800_to_2500_nm": 22}, "structure": {"cell": {"a": 3.253, "c": 15.299}, "sites": [["Sc", "1a", 0, 0, 0], ["Mg", "2g", 0, 0, 0.2056], ["Mg", "2g", 0, 0, 0.4015], ["Pd", "1d", 0.5, 0.5, 0.5], ["Pd", "2h", 0.5, 0.5, 0.1029], ["Pd", "2h", 0.5, 0.5, 0.302]], "relaxed_in": "r²SCAN", "starting_structure": "a calculated one from the Alexandria database"}, "ground_state": {"method": "r²SCAN", "program": "dft", "energy_above_hull_meV_per_atom": 5, "magnetic_order": "none"}, "notes_on_the_results": {"notes": ["The free electrons' plasma energy is 5.85 eV (6.2 across c and 5.1 along c). The plasmon is given for light polarised across c, where the crystal conducts best. That polarisation's ε₁ first rises through zero at 3.91 eV, but with an ε₂ of 6.4 that is too damped to count as a plasmon. The lowest zero that is sharp, or has little loss, is the plasmon at 13.09 eV. By axis, the lowest plasmons are: none under 8 eV (a zero at 3.91 eV is too damped) across c and 7.89 eV (a zero at 3.76 eV is too damped) along c.", "Up to 8 eV, the mean ε₂ of the transitions between bands has a local peak of 6.9 at 4.3 eV. For light polarised across c, the ε₂ of the transitions between bands is already over 1 at 0.3 eV, the lowest energy that is looked at, so no onset is given. A clear window, in which it stays under 1 just above the plasmon, is looked for only where the plasmon lies under 5 eV.", "Between 0.5 and 5 eV, a small sphere of it in water absorbs with its most prominent peak at 3.41 eV, where its cross-section for each volume is 60 μm² per μm³ and ε is −1.8 + 4.7i for the polarisation that absorbs most. By 5 eV that cross-section has risen further, to 78. The sphere's plasmon needs ε₁ near −3.5 and a small ε₂.", "From 4.02 eV to 4.29 eV, ε₁ is negative for one polarisation and positive for another, and that is the widest of several such stretches. But to count as hyperbolic it has to be larger in size than ε₂ in both, and no such range is 0.05 eV wide. Within that stretch it comes nearest at 4.19 eV, where ε is −0.40 + 7.2i across c and 0.38 + 6.5i along c."]}, "run_times": {"this_property": ["r²SCAN single point with independent-particle optics (10 atoms, 507 k-points, 153 bands, k·p interpolation between the k-points): 1.9 min on 4 vCPUs (AMD EPYC)."]}}